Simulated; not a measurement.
{"formula": "K2SnCl2F4", "space_group": "I4/mmm", "property": "Mössbauer parameters", "of": {"nucleus": "119Sn"}, "method": {"name": "r²SCAN", "program": "dft", "known_error": "In our tests its isomer shifts missed 27 measured ones by 0.12 mm/s on average, and its splittings were typically a quarter off, and too large for tin(II)."}, "notes": ["The parameters are for atoms at rest. Velocities are for the γ ray of 23.87 keV. The splitting has the sign of eQVzz, for the excited level's tabulated quadrupole moment Q of −132 mb (Stone, IAEA, INDC(NDS)-0833, 2021).", "The isomer shift is against CaSnO₃ or SnO₂, from the density at the nucleus by a straight line that is fitted to the measured shifts of 27 sites. How well it ranks similar crystals hasn't been tested.", "Spin–orbit coupling is left out, which can move the gradients at and beside Sn. In our tests it moved some heavy elements' by next to nothing, and Bi's in Bi₂Se₃ by over half.", "The remaining notes are on the crystal's structure and ground state.", "The gap of a halide in r²SCAN is typically 25 to 35% too narrow, by our tests."], "structure": {"cell": {"a": 6.935, "c": 8.701}, "sites": [["K", "4d", 0, 0.5, 0.25], ["Sn", "2a", 0, 0, 0], ["Cl", "4e", 0, 0, 0.2789], ["F", "8i", 0.2852, 0, 0]], "relaxed_in": "r²SCAN", "starting_structure": "a calculated one, made by putting other elements into a structure from the Materials Project or the Crystallography Open Database and relaxing it with the learned potential PET-OMat"}, "values": {"sites": {"Sn": {"isomer_shift_mm_per_s": 0.03, "quadrupole_splitting_mm_per_s": -0.3, "Vzz_1e21_V_per_m2": 3.66, "asymmetry": 0, "Vzz_axis": "along c"}}}, "ground_state": {"method": "r²SCAN", "program": "dft", "energy_above_hull_meV_per_atom": 0, "magnetic_order": "none"}, "notes_on_the_results": {"notes": ["By Löwdin's projections, Sn's valence shell holds 0.82 s and 1.40 p electrons, of which the p orbital along the axis of Vzz holds 0.56 electrons, and the two across it 0.42 each on average. These counts move charge from anions to cations, so they compare only between sites with like neighbours, and to about 0.03 electron. In our tests an imbalance of under 0.2 electron followed the gradient poorly. In a few test crystals an s electron was worth about +3.6 mm/s of shift, and a p electron −0.4."]}, "run_times": {"this_property": ["r²SCAN single point with electric field gradients (9 atoms, 192 k-points): 7 s on 4 vCPUs (AMD EPYC).", "r²SCAN single point (9 atoms, 192 k-points): 7 s on 4 vCPUs (AMD EPYC).", "Together these used 56 vCPU-seconds."]}}